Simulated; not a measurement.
{"material": "amorphous SiO₂/largely crystalline HfO₂ with an oxide layer of 50% Na and 50% Tc, at 10.9×10¹⁴ cations/cm²", "family": "thinner and thicker dipole layers between amorphous silica and largely crystalline hafnia", "design": {"dopant": "Na", "codopant": "Tc", "share": 50, "cations": 12}, "added_cations_1e14_per_cm2": {"Na": 5.44, "Tc": 5.44}, "method": "Learned potentials made this structure. NEP89 quenched the two films, and PET-MAD relaxed them, and then, with every mass set to 25 u, melted the middle of the stack at 5000 K, held it at 3200 K for 4.5 ps, cooled it to 1400 K in 9 ps and then to 100 K, and relaxed it. r²SCAN at 500 eV (PAW, Γ point, dipole correction) then relaxed it for up to 12 steps, towards 0.12 eV/Å. Atoms tagged 0 stayed where the potentials put them, and those tagged 2 moved as one body. The undoped stacks' and crystalline oxides' values were calculated beforehand in the DFT code, with the same PAW files. A threshold shift is the vacuum step of a blank, which is the same stack with a layer of HfO₂, less this stack's. In trials with Tc alone, at eight cations a cell, no chain of bonds joined the silica to the hafnia in 8 of 11 cells. The shift of such a cell is that of two separate faces with the oxide between them, and not of a bonded gate stack. The blank's layer has as many cations as this one. What HSE06 adds to the blank is taken from a blank with eight. No cell was tested for whether bonds still join the silica to the hafnia.", "check_against_measurements": "At this dose the method failed its check. With La, Al and Y, mean shifts from the blank were 0.37 V off, where predicting no shift gives 0.29, though the three came out in the measured order. From the stack with no layer, which wasn't the check's zero, they were 0.20 V off. The measured values were interpolated or scaled from other doses, and the other elements and quantities are unchecked at this one. No measured shift was compared for Na. No measured shift was compared for Tc.", "limits": "There is no silicon channel, gate metal or fixed charge, and the layer was put at the interface by hand. The potentials have no explicit long-range electrostatics. PET-MAD's energies favour large dipoles more than r²SCAN's do, so it probably exaggerates differences between layers. The slab's free faces can set its gap. The melt's height is fixed by an assumed volume for each oxide, which the added thickness mostly repeats.", "note": "This is one small glass. Its step scatters from glass to glass by 0.6 to 1.2 V, depending on the layer, so only the mean of many is a prediction. A state's shares are as the DFT code divides it among the atoms, and another division would give other shares.", "zero_of_the_shifts": "The blank only adds HfO₂ to HfO₂, which should shift nothing, yet its vacuum step lies 0.41 ± 0.05 V from that of the stack with no layer, for an unknown cause. So the zero of these shifts is unsure by about that much, and those from the blank were mostly more negative than the measured ones.", "r2SCAN": {"vacuum_step_hafnia_less_silica_eV": -0.371, "slab_gap_eV": 1.412, "highest_filled_state_shares": {"O": 0.95, "Si": 0.0, "Hf": 0.05, "Tc": 0.0, "Na": 0.0}, "lowest_empty_state_shares": {"O": 0.5, "Si": 0.0, "Hf": 0.01, "Tc": 0.49, "Na": 0.0}, "threshold_shift_V": -1.545, "largest_force_left_eV_per_angstrom": 0.115, "dopants": {"Na": {"effective_coordination_number": 4.76, "oxygen_bond_angstrom": 2.416, "share_of_its_oxygens_on_Si": 0.36, "share_of_its_oxygens_on_Hf": 0.2}, "Tc": {"effective_coordination_number": 4.05, "oxygen_bond_angstrom": 1.724, "share_of_its_oxygens_on_Si": 0.0, "share_of_its_oxygens_on_Hf": 0.36}}, "Si_O_Si_bridges": 47, "oxygens_on_one_Si": 2, "O_O_bonds": 0}, "structure_from_the_learned_potentials": {"cell_angstrom": [10.5, 10.5, 32.0], "elements": "O Si Si Si O O O Si O O O Si Si O Si O Si Si Si O Si O O Si O O O Si Si O O O O O Si O O Si O O Si O O O O Si O O Si O O O O Si O Si O O O Si Si O O Si O O O O O O O O O O O O O O O Hf O O O Hf O O O Hf O O Hf O Hf O O O O Hf O O O Hf O O Hf O O Hf Hf Hf O O O Hf O Hf O O O O O Hf Hf Hf Hf O O O Hf Hf O O Hf O O O Hf Hf Hf O Hf O O O O Tc Na O Na O O Tc O O O O Tc Tc O O O Na O O Na Tc O O O Tc O O O Na O O O O O Na", "tags": "001111000001101110010001101001100011101001111100110101001111100011011110122121111112121212212111211222211221211221212212121221111222122211212221111111111111111111111111111111111111", "positions_angstrom": [[3.377, 3.662, 5.838], [4.443, 4.417, 6.822], [7.452, 6.938, 8.735], [4.185, 1.084, 12.043], [7.68, 6.78, 12.842], [1.563, 6.306, 11.757], [4.053, 10.207, 8.287], [3.452, 9.07, 7.284], [10.32, 10.194, 5.652], [0.429, 7.787, 6.935], [9.6, 4.135, 7.15], [3.573, 8.764, 11.863], [4.905, 10.136, 9.626], [0.727, 4.237, 5.194], [6.42, 3.109, 11.718], [4.454, 0.933, 10.461], [0.885, 7.683, 11.26], [1.226, 7.245, 8.283], [0.24, 4.218, 8.268], [3.173, 4.763, 13.17], [5.361, 7.169, 6.766], [0.87, 9.965, 8.107], [9.397, 2.346, 5.161], [8.31, 7.467, 11.519], [0.937, 1.251, 9.878], [4.699, 8.564, 6.38], [7.954, 2.757, 11.163], [9.644, 3.925, 5.563], [10.428, 0.563, 8.782], [1.948, 8.881, 11.658], [9.105, 0.113, 9.57], [4.219, 6.012, 6.699], [7.773, 5.666, 7.794], [6.551, 6.678, 5.774], [1.623, 2.2, 11.004], [5.431, 3.551, 10.521], [9.979, 3.869, 9.676], [0.819, 9.331, 6.606], [9.14, 0.21, 16.433], [2.749, 7.837, 8.122], [1.814, 3.294, 6.041], [8.243, 8.367, 8.575], [2.629, 1.585, 12.163], [4.139, 10.072, 12.728], [8.314, 5.175, 14.806], [3.136, 5.901, 12.095], [6.019, 4.172, 6.429], [0.948, 5.666, 8.38], [7.892, 9.567, 9.631], [6.478, 10.252, 9.292], [9.992, 1.498, 7.528], [9.884, 7.724, 11.868], [1.41, 1.772, 5.631], [3.987, 4.083, 9.95], [2.364, 9.515, 6.156], [7.235, 5.285, 6.284], [3.856, 7.338, 12.559], [2.605, 3.28, 10.301], [0.636, 7.798, 9.675], [9.445, 3.515, 11.187], [7.984, 5.192, 13.279], [4.112, 3.984, 8.347], [5.928, 7.349, 8.294], [10.37, 1.303, 5.947], [7.847, 6.499, 10.26], [0.308, 2.799, 11.81], [1.483, 3.366, 7.639], [7.727, 8.934, 11.127], [4.443, 8.841, 10.49], [9.207, 4.733, 12.243], [3.795, 5.548, 10.616], [8.346, 4.826, 5.168], [7.109, 1.96, 15.589], [3.406, 5.315, 25.022], [10.404, 0.064, 25.018], [8.622, 1.113, 23.179], [6.904, 7.842, 24.831], [5.625, 2.578, 19.277], [8.587, 6.564, 23.186], [2.23, 0.859, 19.402], [0.251, 8.708, 15.295], [1.779, 1.132, 23.173], [1.453, 6.44, 23.097], [10.405, 3.841, 26.407], [1.832, 5.72, 18.882], [8.654, 2.547, 26.779], [10.362, 2.533, 21.687], [1.655, 1.178, 25.301], [3.207, 1.782, 20.78], [5.154, 7.8, 26.787], [3.406, 3.84, 26.404], [6.076, 0.295, 18.04], [5.157, 1.177, 25.301], [1.204, 2.962, 18.795], [3.518, 7.601, 21.54], [8.856, 7.44, 20.405], [3.404, 2.588, 24.818], [2.793, 7.675, 19.766], [5.207, 1.353, 23.188], [1.659, 4.987, 26.838], [3.405, 0.062, 25.015], [8.655, 6.433, 25.318], [1.654, 2.547, 26.772], [5.31, 3.767, 22.295], [9.719, 9.188, 19.94], [8.655, 10.244, 26.835], [10.406, 5.317, 25.026], [6.999, 5.316, 22.781], [10.404, 9.097, 26.414], [8.332, 5.561, 19.993], [2.216, 3.985, 22.708], [5.155, 2.546, 26.773], [10.398, 2.592, 24.82], [10.476, 0.697, 22.383], [5.156, 4.986, 26.837], [10.466, 4.028, 22.84], [10.396, 7.844, 24.832], [8.652, 7.801, 26.793], [8.439, 3.887, 23.286], [6.904, 2.59, 24.819], [8.256, 10.37, 19.455], [8.654, 1.18, 25.304], [7.04, 2.283, 22.591], [5.157, 6.429, 25.315], [6.906, 3.839, 26.406], [6.833, 5.125, 18.717], [5.182, 6.249, 23.26], [4.483, 7.01, 18.489], [5.576, 4.397, 20.148], [3.405, 9.095, 26.41], [6.907, 5.315, 25.023], [1.656, 10.242, 26.832], [10.284, 7.256, 22.224], [5.154, 10.242, 26.833], [1.652, 7.801, 26.785], [8.657, 4.988, 26.839], [3.375, 5.772, 22.428], [3.465, 2.352, 22.639], [6.905, 9.095, 26.413], [6.786, 1.13, 20.973], [1.655, 6.43, 25.315], [6.906, 0.062, 25.018], [3.403, 7.84, 24.83], [7.469, 3.897, 21.061], [3.785, 5.186, 20.569], [5.318, 6.722, 16.969], [4.862, 4.013, 14.371], [5.232, 5.094, 16.421], [7.61, 4.084, 16.71], [6.663, 4.28, 12.835], [9.827, 9.255, 22.048], [0.849, 4.522, 18.163], [2.779, 10.108, 15.543], [9.657, 4.934, 18.415], [7.253, 9.76, 14.627], [4.485, 7.63, 15.802], [0.676, 8.976, 16.917], [8.149, 0.676, 15.122], [1.977, 7.957, 17.351], [6.915, 7.316, 16.911], [1.041, 0.061, 17.56], [5.515, 8.484, 22.513], [1.43, 2.064, 15.359], [9.878, 8.38, 17.923], [8.37, 7.565, 15.072], [6.943, 1.253, 19.134], [8.069, 2.269, 18.359], [10.042, 5.322, 21.359], [6.614, 6.182, 21.04], [2.833, 1.284, 15.899], [4.143, 1.893, 14.996], [5.494, 1.968, 12.532], [0.919, 7.849, 20.439], [5.012, 9.592, 14.801], [3.04, 9.594, 19.431], [1.141, 4.555, 16.499], [9.114, 1.228, 13.844], [3.176, 1.588, 17.596], [0.55, 0.289, 20.381], [1.06, 4.068, 13.827]]}, "structure_after_r2SCAN": {"cell_angstrom": [10.5, 10.5, 32.0], "elements": "O Si Si Si O O O Si O O O Si Si O Si O Si Si Si O Si O O Si O O O Si Si O O O O O Si O O Si O O Si O O O O Si O O Si O O O O Si O Si O O O Si Si O O Si O O O O O O O O O O O O O O O Hf O O O Hf O O O Hf O O Hf O Hf O O O O Hf O O O Hf O O Hf O O Hf Hf Hf O O O Hf O Hf O O O O O Hf Hf Hf Hf O O O Hf Hf O O Hf O O O Hf Hf Hf O Hf O O O O Tc Na O Na O O Tc O O O O Tc Tc O O O Na O O Na Tc O O O Tc O O O Na O O O O O Na", "tags": "001111000001101110010001101001100011101001111100110101001111100011011110122121111112121212212111211222211221211221212212121221111222122211212221111111111111111111111111111111111111", "positions_angstrom": [[3.377, 3.662, 5.838], [4.443, 4.417, 6.822], [7.456, 6.942, 8.728], [4.171, 1.059, 12.047], [7.653, 6.781, 12.802], [1.579, 6.28, 11.752], [4.053, 10.207, 8.287], [3.452, 9.07, 7.284], [10.32, 10.194, 5.652], [0.429, 7.787, 6.935], [9.6, 4.135, 7.15], [3.59, 8.738, 11.882], [4.898, 10.12, 9.633], [0.727, 4.237, 5.194], [6.41, 3.092, 11.673], [4.433, 0.91, 10.466], [0.904, 7.662, 11.264], [1.226, 7.245, 8.283], [0.24, 4.218, 8.268], [3.188, 4.712, 13.138], [5.361, 7.169, 6.766], [0.87, 9.965, 8.107], [9.397, 2.346, 5.161], [8.329, 7.464, 11.505], [0.934, 1.247, 9.877], [4.699, 8.564, 6.38], [7.933, 2.771, 11.09], [9.644, 3.925, 5.563], [10.428, 0.563, 8.782], [1.964, 8.854, 11.672], [9.101, 0.116, 9.558], [4.219, 6.012, 6.699], [7.773, 5.666, 7.794], [6.551, 6.678, 5.774], [1.612, 2.198, 11.005], [5.408, 3.508, 10.485], [9.981, 3.877, 9.676], [0.819, 9.331, 6.606], [8.984, 0.846, 16.138], [2.749, 7.837, 8.122], [1.814, 3.294, 6.041], [8.238, 8.374, 8.56], [2.615, 1.565, 12.152], [4.141, 10.055, 12.741], [8.153, 5.191, 14.793], [3.155, 5.875, 12.091], [6.019, 4.172, 6.429], [0.948, 5.666, 8.38], [7.893, 9.567, 9.626], [6.471, 10.245, 9.305], [9.992, 1.498, 7.528], [9.9, 7.694, 11.864], [1.41, 1.772, 5.631], [3.973, 4.07, 9.945], [2.364, 9.515, 6.156], [7.235, 5.285, 6.284], [3.874, 7.305, 12.556], [2.587, 3.277, 10.295], [0.646, 7.794, 9.68], [9.427, 3.509, 11.18], [7.922, 5.193, 13.25], [4.112, 3.984, 8.347], [5.928, 7.349, 8.294], [10.37, 1.303, 5.947], [7.872, 6.501, 10.242], [0.294, 2.798, 11.798], [1.483, 3.366, 7.639], [7.756, 8.934, 11.12], [4.45, 8.825, 10.5], [9.178, 4.708, 12.262], [3.804, 5.536, 10.606], [8.346, 4.826, 5.168], [6.703, 2.168, 15.267], [2.781, 5.221, 24.799], [9.78, -0.03, 24.796], [7.993, 1.017, 22.937], [6.279, 7.748, 24.609], [4.996, 2.534, 19.074], [7.98, 6.478, 22.94], [1.699, 0.622, 19.192], [-0.24, 8.726, 15.046], [1.135, 1.008, 22.949], [0.808, 6.29, 22.893], [9.781, 3.747, 26.185], [1.19, 5.576, 18.585], [8.029, 2.453, 26.556], [9.708, 2.426, 21.466], [1.03, 1.084, 25.079], [2.616, 1.592, 20.568], [4.529, 7.706, 26.564], [2.781, 3.746, 26.182], [5.514, 0.269, 17.783], [4.532, 1.083, 25.079], [0.615, 2.825, 18.531], [2.764, 7.506, 21.476], [8.225, 7.318, 20.08], [2.779, 2.494, 24.595], [2.223, 7.412, 19.648], [4.595, 1.292, 22.96], [1.034, 4.893, 26.616], [2.78, -0.032, 24.793], [8.03, 6.339, 25.096], [1.029, 2.453, 26.549], [4.362, 3.774, 22.001], [9.066, 9.083, 19.684], [8.03, 10.15, 26.613], [9.781, 5.223, 24.803], [6.378, 5.309, 22.574], [9.779, 9.003, 26.191], [7.706, 5.438, 19.787], [1.539, 3.863, 22.455], [4.53, 2.452, 26.551], [9.773, 2.498, 24.598], [9.867, 0.586, 22.119], [4.531, 4.892, 26.614], [9.821, 3.919, 22.639], [9.771, 7.75, 24.61], [8.028, 7.707, 26.571], [7.794, 3.806, 23.076], [6.279, 2.496, 24.596], [7.669, 10.315, 19.213], [8.03, 1.086, 25.081], [6.456, 2.188, 22.394], [4.532, 6.335, 25.092], [6.282, 3.745, 26.184], [6.228, 4.969, 18.495], [4.557, 6.182, 23.043], [3.963, 6.866, 18.274], [4.887, 4.394, 19.912], [2.78, 9.001, 26.188], [6.282, 5.221, 24.801], [1.031, 10.148, 26.61], [9.701, 7.139, 21.96], [4.529, 10.148, 26.61], [1.028, 7.707, 26.563], [8.032, 4.894, 26.617], [2.768, 5.603, 22.243], [2.836, 2.269, 22.398], [6.28, 9.001, 26.19], [6.18, 1.055, 20.738], [1.03, 6.336, 25.093], [6.281, -0.032, 24.796], [2.778, 7.746, 24.607], [6.699, 3.804, 20.937], [3.082, 5.309, 20.26], [4.901, 6.707, 16.802], [4.844, 3.745, 14.284], [4.856, 5.133, 16.125], [7.233, 4.083, 16.582], [6.625, 4.286, 12.758], [9.22, 9.132, 21.778], [0.22, 4.364, 17.888], [2.408, 10.006, 15.345], [9.034, 4.776, 18.177], [7.087, 9.873, 14.716], [4.148, 7.717, 15.668], [0.217, 8.854, 16.67], [7.849, 0.936, 14.886], [1.446, 7.749, 17.051], [6.501, 7.296, 16.906], [0.632, -0.081, 17.288], [4.037, 8.784, 22.799], [1.177, 2.01, 15.064], [9.336, 8.378, 17.622], [7.987, 7.586, 15.095], [6.318, 1.235, 18.926], [7.468, 2.261, 18.215], [9.381, 5.194, 21.126], [5.978, 6.073, 20.783], [2.498, 1.172, 15.704], [3.922, 1.702, 14.923], [5.481, 1.959, 12.51], [0.308, 7.651, 20.186], [4.859, 9.794, 15.038], [2.47, 9.354, 19.236], [0.502, 4.393, 16.225], [8.648, 1.364, 13.451], [2.708, 1.447, 17.423], [-0.022, 0.132, 20.12], [1.004, 4.147, 13.768]]}, "run_times": ["melt and quench of 2 cells with the learned potential PET-MAD, 64 runs (180 atoms): 3,535 to 6,091 s each on 4 vCPUs (AMD EPYC).", "r²SCAN relaxation, 128 runs (180 atoms): 208 to 1,401 s each on 16 vCPUs (AMD EPYC, Intel Xeon).", "HSE06 single point (180 atoms): 2,008 s on 16 vCPUs (AMD EPYC)."]}